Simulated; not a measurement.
{"material": "amorphous Al₅₉Hf₄₁ oxynitride with 26% N", "family": "amorphous high-κ oxides", "design": {"base": "Al", "second": "Hf", "second_percent": 41, "third": null, "third_percent": 0, "fourth": null, "fourth_percent": 0, "nitrogen": 26}, "nominal_atomic_percent": {"Al": 23.52, "Hf": 16.34, "N": 15.64, "O": 44.5}, "method": "One cell of this glass, which learned potentials quenched from the melt and DFT then relaxed. One cell's values scatter about the glass's. Springs kept the hot anions from pairing. So fast a quench leaves more disorder than a real glass has, and the composition may really crystallise or unmix. VASP then calculated the cells in r²SCAN+rVV10 at one k-point, without spin. A cell counts as relaxed if no force is over 0.15 eV/Å. A learned potential proposes how the ions follow a strain or a field, and directions in which it slides are pinned. That can leave one cell's modulus a fifth too high. The moduli are Voigt's averages, an upper bound. Neighbours are counted within 1.32 times the cation's usual distance to its three nearest anions, and their means are over the cations. The mean bond length averages each kind of bond's median. The formation energy is from the elements' crystals and molecules, whose runs had their own cutoff and k-meshes, with no correction. The electrons' responses are plain r²SCAN's. The spectrum is of independent electrons on a finer mesh, with the empty bands raised by HSE06's shift. Tauc's line is fitted where α is 30,000 to 200,000 per cm, and no gap is given where it ends well below the cells' lowest transitions. The index is at 633 nm, from ε∞ in a finite field, with that spectrum's dispersion.", "check_against_measurements": {"summary": "Against measurements on dense films and bulk glasses of oxides and oxynitrides, this method's mean error, and its root-mean-square error in a change, were: density 1% low and 5% (45 cases); Young's modulus 18% low and 21% (29 cases); index 1% high and 3% (34 cases); dielectric constant κ 3% low and 37% (76 cases); Tauc gap 13% low and 23% (31 cases, and 1 with no value). Over amorphous materials of all sorts, they were 1% high and 2% for 50 bond lengths, and 1% high and 13% for 53 coordination numbers. No formation energy or thermal conductivity was compared.", "properties": {"density": {"bar": "met", "least_change_taken_as_resolved": "12%"}, "Young's modulus": {"bar": "missed, with an error in a change of 21% (23% among films), against a bar of 11% and 64% for predicting no change", "least_change_taken_as_resolved": "26%"}, "refractive index": {"bar": "missed, with an error in a change of 4.1% among films, against a bar of 3.5% and 19% for predicting no change", "least_change_taken_as_resolved": "7%"}, "dielectric constant κ": {"bar": "missed, with an error in a change of 37% (45% among films), against a bar of 15% and 90% for predicting no change", "least_change_taken_as_resolved": "57%"}, "Tauc gap": {"bar": "missed, with an error in a change of 23%, against a bar of 9% and 39% for predicting no change", "least_change_taken_as_resolved": "26%"}, "mean bond length": {"bar": "missed, with an error in a change of 2.7% among films, against a bar of 2% and 22% for predicting no change", "least_change_taken_as_resolved": "4%"}, "mean coordination number": {"bar": "missed, with an error in a change of 13% (15% among films), against a bar of 10% and 69% for predicting no change", "least_change_taken_as_resolved": "17%"}}}, "atoms_in_the_cell": {"Al": 24, "Hf": 17, "N": 16, "O": 46}, "density_g_per_cm3": 6.408, "youngs_modulus_gpa": 166.366, "mean_coordination": 5.049, "mean_bond_length_angstrom": 1.972, "formation_energy_ev_per_atom": -2.877, "static_dielectric_constant": 13.968, "refractive_index": 2.034, "tauc_gap_ev": 4.183, "bulk_modulus_gpa": 151.299, "shear_modulus_gpa": 63.174, "electronic_dielectric_constant": 3.994, "hse06_gap_between_levels_at_gamma_ev": 4.012, "failures": [], "structure_from_the_learned_potential": {"cubic_cell_side_angstrom": 10.63, "positions_angstrom": {"Al": [[0.904, 9.086, 1.166], [9.732, 4.043, 1.11], [8.883, 6.532, 8.67], [3.408, 8.566, 5.674], [3.465, 1.491, 2.353], [1.552, 1.716, 0.068], [8.267, 9.894, 8.271], [3.435, 6.188, 3.802], [4.385, 3.409, 4.556], [7.753, 5.769, 3.776], [7.578, 4.214, 10.051], [3.444, 7.274, 0.669], [1.268, 6.243, 6.703], [0.759, 6.536, 9.999], [8.855, 4.379, 6.27], [9.398, 10.363, 0.242], [1.534, 3.707, 5.109], [5.848, 5.446, 5.979], [10.029, 1.751, 5.668], [6.627, 7.406, 8.459], [1.654, 10.08, 3.679], [10.573, 6.041, 3.804], [7.605, 0.045, 5.505], [2.76, 7.715, 8.399]], "Hf": [[3.05, 3.032, 7.496], [6.17, 9.346, 0.103], [6.354, 2.334, 7.1], [4.56, 10.279, 8.137], [5.104, 2.357, 10.401], [0.987, 0.104, 8.182], [5.296, 9.092, 3.11], [8.894, 7.508, 5.811], [0.17, 3.726, 8.55], [10.495, 1.475, 2.546], [4.104, 0.808, 5.26], [5.484, 4.78, 2.211], [1.997, 4.528, 2.017], [8.756, 9.374, 3.228], [7.267, 2.123, 3.195], [8.293, 7.064, 1.216], [5.077, 5.057, 8.893]], "N": [[6.487, 3.06, 9.058], [4.425, 1.488, 7.37], [1.463, 4.398, 6.892], [4.335, 0.149, 3.206], [7.265, 0.461, 7.246], [0.561, 0.253, 0.605], [8.24, 8.011, 7.811], [8.774, 9.326, 5.297], [1.393, 2.059, 8.841], [2.692, 9.532, 8.365], [3.529, 5.896, 1.876], [9.037, 7.186, 3.305], [5.72, 2.098, 4.851], [2.962, 2.576, 5.385], [4.795, 5.154, 4.439], [1.766, 5.22, 3.979]], "O": [[4.009, 7.838, 4.174], [9.723, 8.769, 1.165], [3.22, 1.753, 0.629], [9.294, 3.544, 9.977], [1.093, 4.844, 10.043], [7.061, 4.114, 3.392], [0.321, 0.543, 6.459], [0.083, 5.329, 2.006], [0.782, 2.933, 1.207], [1.886, 1.084, 2.969], [6.582, 6.429, 2.47], [4.771, 9.597, 6.163], [7.141, 4.146, 6.348], [3.737, 3.615, 9.386], [6.868, 10.285, 3.902], [5.954, 2.423, 1.622], [2.433, 9.938, 5.215], [8.209, 5.034, 0.937], [8.715, 0.48, 1.906], [8.528, 1.47, 4.763], [9.28, 5.036, 4.691], [5.154, 0.378, 10.025], [7.825, 10.247, 10.034], [10.53, 10.342, 3.581], [5.677, 4.667, 0.211], [9.675, 6.741, 10.186], [4.705, 4.188, 7.048], [9.928, 10.09, 8.952], [9.594, 2.93, 6.933], [5.634, 8.779, 8.832], [2.85, 7.204, 6.632], [0.257, 6.985, 5.448], [3.677, 3.278, 2.764], [1.1, 7.014, 8.338], [0.28, 2.647, 4.428], [7.1, 8.896, 1.89], [1.819, 8.76, 2.584], [9.056, 2.908, 2.309], [7.341, 5.61, 8.917], [5.515, 6.501, 7.427], [1.722, 7.756, 0.217], [9.614, 5.475, 7.485], [4.543, 8.577, 1.19], [6.995, 7.526, 10.345], [7.144, 6.534, 5.279], [3.765, 6.719, 9.564]]}}, "structure_relaxed_by_dft": {"cubic_cell_side_angstrom": 10.635, "positions_angstrom": {"Al": [[0.893, 9.086, 1.167], [9.728, 4.051, 1.117], [8.889, 6.526, 8.682], [3.425, 8.563, 5.665], [3.46, 1.485, 2.345], [1.545, 1.712, 0.069], [8.261, 9.898, 8.287], [3.433, 6.181, 3.791], [4.376, 3.405, 4.534], [7.764, 5.772, 3.78], [7.57, 4.212, 10.061], [3.454, 7.284, 0.669], [1.275, 6.247, 6.707], [0.765, 6.539, 10.014], [8.865, 4.385, 6.278], [9.397, 10.375, 0.251], [1.53, 3.712, 5.099], [5.84, 5.443, 5.984], [10.026, 1.749, 5.68], [6.638, 7.411, 8.475], [1.633, 10.08, 3.692], [10.584, 6.047, 3.795], [7.6, 0.031, 5.511], [2.77, 7.723, 8.4]], "Hf": [[3.061, 3.041, 7.493], [6.165, 9.35, 0.1], [6.366, 2.343, 7.09], [4.572, 10.295, 8.134], [5.102, 2.363, 10.413], [0.986, 0.102, 8.197], [5.305, 9.084, 3.108], [8.894, 7.499, 5.829], [0.175, 3.732, 8.561], [10.5, 1.486, 2.565], [4.099, 0.807, 5.248], [5.511, 4.783, 2.218], [2.0, 4.533, 1.982], [8.76, 9.371, 3.229], [7.266, 2.111, 3.199], [8.298, 7.074, 1.214], [5.091, 5.068, 8.901]], "N": [[6.478, 3.062, 9.053], [4.429, 1.494, 7.349], [1.466, 4.399, 6.891], [4.336, 0.136, 3.188], [7.259, 0.459, 7.252], [0.558, 0.249, 0.608], [8.26, 8.016, 7.822], [8.767, 9.314, 5.296], [1.398, 2.066, 8.847], [2.701, 9.547, 8.363], [3.54, 5.9, 1.871], [9.045, 7.185, 3.298], [5.717, 2.109, 4.835], [2.957, 2.581, 5.374], [4.796, 5.151, 4.432], [1.76, 5.222, 3.96]], "O": [[4.014, 7.832, 4.163], [9.717, 8.777, 1.157], [3.216, 1.751, 0.619], [9.301, 3.555, 9.983], [1.112, 4.845, 10.067], [7.076, 4.117, 3.401], [0.329, 0.549, 6.474], [0.078, 5.326, 2.005], [0.78, 2.931, 1.209], [1.885, 1.069, 2.971], [6.59, 6.439, 2.474], [4.778, 9.601, 6.156], [7.15, 4.158, 6.356], [3.749, 3.628, 9.382], [6.868, 10.288, 3.909], [5.954, 2.429, 1.632], [2.442, 9.938, 5.214], [8.203, 5.04, 0.941], [8.72, 0.485, 1.913], [8.519, 1.466, 4.787], [9.288, 5.052, 4.704], [5.161, 0.384, 10.027], [7.826, 10.259, 10.051], [10.52, 10.367, 3.608], [5.688, 4.658, 0.213], [9.684, 6.733, 10.197], [4.718, 4.2, 7.05], [9.928, 10.098, 8.957], [9.599, 2.93, 6.948], [5.681, 8.812, 8.812], [2.855, 7.215, 6.635], [0.258, 6.984, 5.457], [3.659, 3.277, 2.752], [1.117, 7.005, 8.351], [0.268, 2.641, 4.432], [7.105, 8.906, 1.884], [1.756, 8.74, 2.614], [9.058, 2.912, 2.309], [7.346, 5.607, 8.923], [5.527, 6.507, 7.437], [1.727, 7.76, 0.226], [9.625, 5.472, 7.5], [4.547, 8.586, 1.194], [6.983, 7.524, 10.349], [7.141, 6.535, 5.285], [3.785, 6.742, 9.57]]}}, "run_times": ["melt and quench on the learned potential PET-MAD-S 1.6 (with VASP's single points, to correct its pressure), 6 runs (98 to 103 atoms): 3,254 to 13,029 s each on 4 vCPUs (AMD EPYC, Intel Xeon).", "r²SCAN+rVV10 relaxation in VASP, 6 runs (98 to 103 atoms): 322 to 605 s each on 16 vCPUs (AMD EPYC, Intel Xeon).", "r²SCAN response to a field in VASP, 4 runs (98 to 103 atoms): 940 to 1,638 s each on 16 vCPUs (AMD EPYC).", "r²SCAN+rVV10 force constants in VASP, 4 runs (98 to 103 atoms): 590 to 740 s each on 16 vCPUs (AMD EPYC).", "r²SCAN+rVV10 elastic constants in VASP, 6 runs (98 to 103 atoms): 585 to 1,064 s each on 16 vCPUs (AMD EPYC, Intel Xeon).", "HSE06 levels in VASP, 4 runs (98 to 103 atoms): 189 to 213 s each on 16 vCPUs (AMD EPYC).", "r²SCAN optical spectrum in VASP, 4 runs (98 to 103 atoms): 570 to 863 s each on 16 vCPUs (AMD EPYC)."]}